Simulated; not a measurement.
{"formula": "TbRhIn5", "space_group": "P4/mmm", "property": "orbital make-up of the electronic states", "method": {"name": "r²SCAN, with Löwdin's projections of the states", "program": "our DFT code", "known_error": "In our tests on 61 crystals, our DFT code and VASP agreed within 0.05 eV on a centre and 1 point on a share nine times in ten, but another choice of orbitals often changes a share by 10 to 60% of itself, and typically moves a centre by 0.1 eV, or by 0.3 for an early metal's d and 0.7 for a metal's p."}, "notes": ["Our DFT code projects the states on free atoms' orbitals, made orthogonal by Löwdin's method, and our own script averages over energy, so counts and shares are approximate.", "A shell's centre is the mean energy of the middle 80% of its filled states, over all its element's atoms, and its marks are the means around their 10% and 90% points. Its count includes its share of the bonds, so a formally empty shell has one too.", "Energies are from the Fermi level, and states are counted down to −12 eV, or −17 for Tb 5d, In 5s and In 5p. A shell may have gaps between its marks, so its centre is a mean and needn't be a level. Weight in a distant band can pull a mark far out, and the centre too.", "Densities of states are of both spins, and are converged to about 5%, except beside narrow peaks and in dips. Those at the Fermi level are averaged over about 0.1 eV, so beside a steep edge they take in its tail.", "The rest of the states lies in shells that aren't named, such as most elements' outer s, or in no orbital, as between the atoms. Most metals' empty p shells aren't projected on, so their neighbours' counts and shares take in part of that weight.", "The d shell of Tb is wide enough to take in part of the neighbours' states, so its weight in the filled states and at the Fermi level can be too high.", "These states are calculated without spin–orbit coupling, which would split In 5p.", "The remaining notes are on the crystal's structure and ground state.", "Tb is calculated as trivalent, with its 4f electrons held in the core, so their moment and levels are left out. Its PAW file is pslibrary's, regenerated with an added f projector that was set by agreement with VASP."], "values": {"filled_shells": {"Tb 5d": {"electrons_per_atom": 2.5, "centre_eV": -2.48, "lower_mark_eV": -6.2, "upper_mark_eV": -0.5}, "Rh 4d": {"electrons_per_atom": 8.5, "centre_eV": -2.58, "lower_mark_eV": -4.2, "upper_mark_eV": -1.3}, "In 5s": {"electrons_per_atom": 1.1, "centre_eV": -5.96, "lower_mark_eV": -8.7, "upper_mark_eV": -2.5}, "In 5p": {"electrons_per_atom": 1.9, "centre_eV": -3.39, "lower_mark_eV": -7.4, "upper_mark_eV": -0.8}}, "states_at_the_fermi_level_per_eV_per_atom": 0.29, "mean_states_per_eV_per_atom_in_ranges_from_the_fermi_level": {"−1.5 to 0 eV": 0.42, "−0.3 to 0 eV": 0.29, "0 to 0.3 eV": 0.28, "0 to 1.5 eV": 0.39}, "shares_at_the_fermi_level_percent": {"In 5p": 50, "Tb 5d": 20, "Rh 4d": 16, "In 5s": 11, "the rest": 3}, "states_at_the_fermi_level_per_eV_per_atom_of_its_element": {"Tb 5d": 0.39, "Rh 4d": 0.33, "In 5s": 0.043, "In 5p": 0.2}}, "structure": {"cell": {"a": 4.627, "c": 7.445}, "sites": [["Tb", "1a", 0, 0, 0], ["Rh", "1b", 0, 0, 0.5], ["In", "1c", 0.5, 0.5, 0], ["In", "4i", 0, 0.5, 0.3016]], "relaxed_in": "r²SCAN", "starting_structure": "a measured one from the Crystallography Open Database"}, "ground_state": {"method": "r²SCAN", "program": "our DFT code", "energy_above_hull_meV_per_atom": 0, "magnetic_order_without_4f_moments": "none"}, "notes_on_the_results": {"notes": ["Within 1.5 eV of the Fermi level the density of states, per eV and atom and averaged over about 0.1 eV, is highest (0.76) at the lower end of that range. Within 1.5 eV of the Fermi level it is lowest (0.27) at +0.10 eV."]}, "run_times": {"this_property": ["Our DFT code, r²SCAN single point with density of states (7 atoms, 320 k-points, 1,764-point k-mesh for the density of states): 43 s on 4 vCPUs (AMD EPYC)."]}}